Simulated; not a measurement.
{"formula": "Eu2P3N7", "space_group": "P-42_1m", "property": "magnetic ground state among collinear orders", "method": {"name": "r²SCAN", "program": "dft", "known_error": "On compounds whose moments are Eu's in our tests, it told rightly whether a magnet has a net moment or is an antiferromagnet in 40 of 65, gave a net moment to 25 of the 51 antiferromagnets, and gave moments to all 6 that have no magnetic order. Its competing phases and elements may have used any of our builds. Put on one zero, their energies agreed within 0.13 meV per atom in nine of ten, but about one magnetic run in fifty ended in another state."}, "notes": ["The moments are spins alone, and a site's is that within a sphere whose radius is about 0.4 of its atom's shortest bond.", "A label such as N1 counts that element's sites, in the structure's order.", "The polarisation is averaged over about 0.1 eV.", "r²SCAN can make the volume of a compound of divalent Eu 5% too small. It also binds trivalent Eu too weakly, by about 0.6 eV for each Eu atom beyond its usual error, in our test against measurement.", "r²SCAN can choose the wrong magnetic order in a metal."], "caution": "Some of these results are doubtful; see the notes after them.", "values": {"magnetic_order": "ferromagnetic", "kind_of_order_is_decided_in_this_method": true, "net_moment_μB_per_formula_unit": 12.0, "magnetisation_T": 0.99, "site_moments_μB": {"Eu": 6.08, "N1": -0.03, "N2": -0.09, "N3": -0.05}, "spin_polarisation_at_fermi_level_percent": 100, "whole_band_gap_of_the_insulating_spin_eV": 4.22, "list_of_orders": [{"order": "parallel spins", "energy_meV_per_magnetic_atom": 0}, {"order": "spins opposed in none of the Eu–Eu pairs at 3.41 Å, none at 3.93 Å, all at 5.16 Å and none at 5.55 Å", "energy_meV_per_magnetic_atom": 5.5}, {"order": "spins opposed in none of the Eu–Eu pairs at 3.41 Å, half at 3.93 Å, all at 5.16 Å and all at 5.55 Å", "energy_meV_per_magnetic_atom": 8.8}, {"order": "spins opposed in none of the Eu–Eu pairs at 3.41 Å, half at 3.93 Å, none at 5.16 Å and all at 5.55 Å", "energy_meV_per_magnetic_atom": 9.4}, {"order": "spins opposed in all of the Eu–Eu pairs at 3.41 Å, half at 3.93 Å, none at 5.16 Å and none at 5.55 Å", "energy_meV_per_magnetic_atom": 11.1}]}, "structure": {"cell": {"a": 7.412, "c": 5.162}, "sites": [["Eu", "4e", 0.1628, 0.6628, 0.4895], ["P", "2a", 0, 0, 0], ["P", "4e", 0.3586, 0.8586, 0.0311], ["N", "2c", 0, 0.5, 0.8362], ["N", "4e", 0.3573, 0.8573, 0.7253], ["N", "8f", 0.083, 0.1644, 0.8199]], "relaxed_in": "r²SCAN", "starting_structure": "a guess, made by putting other elements into another crystal's structure, and relaxing or resizing it with learned potentials"}, "ground_state": {"method": "r²SCAN", "program": "dft", "energy_above_hull_meV_per_atom": 0}, "notes_on_the_results": {"notes": ["By their coarse meshes of k-points, the list's energies can be several meV off.", "Its Eu has a moment of about 6 μB, which marks it as trivalent, or nearly so. The real trivalent ion has no moment in its ground state, since its orbital moment, which is left out here, cancels its spin. r²SCAN also puts its one empty majority-spin 4f level at or just above the Fermi level, which closes any real gap or makes it far too narrow.", "This is the lowest state found from 11 collinear starts. The list's distances and energies, per Eu, are from rougher runs with fewer k-points, on the structure relaxed from parallel spins. With the full k-points, and relaxed only where that promised a gain, the best other state lies 5.5 meV per Eu higher. The list leaves out further states, from +11.8 up.", "It is a half-metal, with its gap in the minority spin. r²SCAN puts europium's filled 4f states too high, which often closes a gap, and then makes its magnetic order and spin polarisation unreliable. In that functional the crystal's electrons nearly fill whole bands, so the real one may well be a semiconductor."]}}